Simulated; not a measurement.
{"formula": "Ca2CoPoO6", "space_group": "P2_1/c", "property": "Bader charges", "method": {"name": "r²SCAN+U (U = 2.3 eV on Co), with Bader's analysis of the density", "program": "our DFT code", "known_error": "In our tests on over 100 crystals, our DFT code's and VASP's mean charges of an element differed by 0.01 e in the median, and by about 0.3 e at most, in perchlorates, where our DFT code's match a calculation with all the electrons."}, "notes": ["A Bader charge is not an oxidation state: in a salt it's usually smaller, and in an alloy it also counts how the atoms share the space.", "Our own script averages the atoms' charges, and gives any maximum of the density on a bond between two like atoms of a non-metal or metalloid to those atoms.", "The values leave out spin–orbit coupling.", "The remaining notes are on the crystal's structure and ground state.", "Nearly all the compounds of Po from which the hull is built are copies of like elements' compounds, so a missing competing phase is likelier than usual.", "In our tests on oxides, the gap in r²SCAN with a U missed measured ones by 0.5 eV on average, and was about as often too wide as too narrow.", "r²SCAN+U can choose the wrong magnetic order, or give one to a crystal that really has none."], "caution": "The crystal's structure or ground state is in some doubt; see the notes after the results.", "structure": {"cell": {"a": 5.52, "b": 5.726, "c": 9.573, "beta": 124.44}, "sites": [["Ca", "4e", 0.231, 0.0574, 0.7482], ["Co", "2a", 0, 0, 0], ["Po", "2d", 0.5, 0, 0.5], ["O", "4e", 0.1457, 0.1966, 0.4472], ["O", "4e", 0.2475, 0.7045, 0.4415], ["O", "4e", 0.3591, 0.0415, 0.2514]], "relaxed_in": "r²SCAN+U (U = 2.3 eV on Co)", "starting_structure": "a guess, made by putting other elements into another crystal's structure, with its cell estimated from like compounds, by learned potentials and a fit to DFT's volumes"}, "values": {"mean_charges_e": {"Ca": 1.61, "Co": 1.47, "Po": 2.9, "O": -1.27}, "mean_basin_volumes_Å3": {"Ca": 11.6, "Co": 9.0, "Po": 11.8, "O": 13.5}}, "ground_state": {"method": "r²SCAN+U", "program": "our DFT code", "energy_above_hull_meV_per_atom": 54, "magnetic_order": "antiferromagnetic"}, "notes_on_the_results": {"notes": ["The remaining notes are on the crystal's structure and ground state.", "The ground state's band edges weren't searched for again with spin–orbit coupling, so its gap with that may be too wide."]}, "run_times": {"this_property": ["Our DFT code, r²SCAN+U single point with Bader charges (40 atoms, 96 k-points, spin-polarised): 2.3 min on 16 vCPUs (Intel Xeon)."]}}